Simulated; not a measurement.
{"formula": "AgAlS2", "space_group": "I-42d", "property": "spin–orbit splittings at the band edges", "method": {"name": "r²SCAN with spin–orbit coupling", "program": "dft", "known_error": "In our tests on 11 semiconductors with no atom heavier than tellurium, r²SCAN's split-off energies were typically 5% under the measured ones (in Carrier and Wei, arXiv:cond-mat/0403409), while its gaps are usually too narrow, and its spin splittings have had only one test against measurement (Sakano et al., arXiv:1205.3005)."}, "notes": ["The bands, and so the gap, were made self-consistent with spin–orbit coupling, with no atom moved.", "Coordinates of k are in the reciprocal axes of the conventional cell.", "The remaining notes are on the crystal's structure and ground state.", "r²SCAN puts Cu's and Ag's filled d levels too high, so such a compound's gap is typically 0.6 to 1.1 eV too narrow, and can close."], "values": {"r²SCAN_gap_without_the_coupling_eV": 2.51, "r²SCAN_gap_with_the_coupling_eV": 2.49, "valence_top_at": "near k = (0.57, 0, 0.01)", "conduction_bottom_at": "Γ", "valence_spin_splitting_meV": 5, "conduction_spin_splitting_meV": 0, "conduction_spin_splitting_coefficient_α_eV_Å": "under 0.05"}, "measured": ["The measured band gap is 3.19 eV, the energy of the direct band-edge exciton, at 300 K, by thermoreflectance spectroscopy, on a single crystal, taken here to be of the form with space group I-42d (Ho and Pan, AIP Advances, 2012).", "A measured gap includes the effects of vibrations and of spin–orbit coupling, which usually narrow it, and an optical one is lower again by the exciton's binding. Where the gap is indirect, a value that isn't said to be direct or indirect may be the lowest direct gap.", "Measured: band gap 3.19 eV (single crystal, 300 K, thermoreflectance).", "Measured: band gap 3.13 eV (chalcopyrite)."], "structure": {"cell": {"a": 5.731, "c": 10.342}, "sites": [["Ag", "4a", 0, 0, 0], ["Al", "4b", 0, 0, 0.5], ["S", "8d", 0.2952, 0.25, 0.125]], "relaxed_in": "r²SCAN", "starting_structure": "a measured one from the Crystallography Open Database"}, "ground_state": {"method": "r²SCAN", "program": "dft", "energy_above_hull_meV_per_atom": 0, "magnetic_order": "none"}, "notes_on_the_results": {"notes": ["Without the coupling, neither edge is a threefold level that lies clear of the other bands, so no split-off energy is given.", "Spins at the valence edge: the band's two branches lie 5.5 meV apart. The edge is a valley away from the k-points at which time reversal makes them meet, so it has no Rashba coefficient. Of such points the band comes nearest to the edge at Γ, 16 meV lower, near which its branches part by 2αk, with α of 0.06 eV Å across [0 0 1] and next to nothing along it.", "Spins at the conduction edge: the band's two branches lie within 1 meV of each other. Near Γ they have no splitting that is linear in k, or one with a coefficient under 0.05 eV Å."]}, "run_times": {"this_property": ["r²SCAN+SOC single point with band energies (8 atoms, 75 k-points, with a search for the band edges): 54 s on 16 vCPUs (Intel Xeon)."]}}